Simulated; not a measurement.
{"formula": "La3Ir2", "space_group": "R-3", "property": "orbital make-up of the electronic states", "method": {"name": "r²SCAN, with Löwdin's projections of the states", "program": "our DFT code", "known_error": "In our tests on 61 crystals, our DFT code and VASP agreed within 0.05 eV on a centre and 1 point on a share nine times in ten, but another choice of orbitals often changes a share by 10 to 60% of itself, and typically moves a centre by 0.1 eV, or by 0.3 for an early metal's d and 0.7 for a metal's p."}, "notes": ["Our DFT code projects the states on free atoms' orbitals, made orthogonal by Löwdin's method, and our own script averages over energy, so counts and shares are approximate.", "A shell's centre is the mean energy of the middle 80% of its filled states, over all its element's atoms, and its marks are the means around their 10% and 90% points. Its count includes its share of the bonds, so a formally empty shell has one too.", "Energies are from the Fermi level, and states are counted down to −12 eV, or −17 for La 5d. A shell may have gaps between its marks, so its centre is a mean and needn't be a level. Weight in a distant band can pull a mark far out, and the centre too.", "Densities of states are of both spins, and are converged to about 5%, except beside narrow peaks and in dips. Those at the Fermi level are averaged over about 0.1 eV, so beside a steep edge they take in its tail.", "The rest of the states lies in shells that aren't named, such as most elements' outer s, or in no orbital, as between the atoms. Most metals' empty p shells aren't projected on, so their neighbours' counts and shares take in part of that weight.", "The d shell of La is wide enough to take in part of the neighbours' states, so its weight in the filled states and at the Fermi level can be too high.", "The f shell of La is empty in the free atom, so its count is mixed in from other states, and its weight in the filled states and at the Fermi level depends much on the projection.", "These states are calculated without spin–orbit coupling, which would split Ir 5d."], "values": {"filled_shells": {"La 5d": {"electrons_per_atom": 2.1, "centre_eV": -2.39, "lower_mark_eV": -4.0, "upper_mark_eV": -0.3}, "La 4f": {"electrons_per_atom": 0.2, "centre_eV": -2.02, "lower_mark_eV": -3.2, "upper_mark_eV": -0.4}, "Ir 5d": {"electrons_per_atom": 8.1, "centre_eV": -2.45, "lower_mark_eV": -3.3, "upper_mark_eV": -1.6}}, "states_at_the_fermi_level_per_eV_per_atom": 0.8, "mean_states_per_eV_per_atom_in_ranges_from_the_fermi_level": {"−1.5 to 0 eV": 0.53, "−0.3 to 0 eV": 0.63, "0 to 0.3 eV": 0.9, "0 to 1.5 eV": 1.03}, "shares_at_the_fermi_level_percent": {"La 5d": 64, "Ir 5d": 12, "La 4f": 7, "the rest": 18}, "states_at_the_fermi_level_per_eV_per_atom_of_its_element": {"La 5d": 0.84, "La 4f": 0.087, "Ir 5d": 0.24}}, "structure": {"cell": {"a": 8.914, "c": 17.447}, "sites": [["La", "3a", 0, 0, 0], ["La", "6c", 0, 0, 0.1977], ["La", "18f", 0.0127, 0.2661, 0.5931], ["Ir", "18f", 0.0168, 0.6162, 0.5717]], "relaxed_in": "r²SCAN", "starting_structure": "a calculated one from the Materials Project"}, "ground_state": {"method": "r²SCAN", "program": "our DFT code", "energy_above_hull_meV_per_atom": 10, "magnetic_order": "none"}, "notes_on_the_results": {"notes": ["Within 1.5 eV of the Fermi level the density of states, per eV and atom and averaged over about 0.1 eV, is highest (1.65) at the upper end of that range. Within 1.5 eV of the Fermi level it is lowest (0.051) at −1.15 eV."]}, "run_times": {"this_property": ["Our DFT code, r²SCAN single point with density of states (15 atoms, 5×5×5 k-mesh, 10×10×10 k-mesh for the density of states, spin-polarised): 1.9 min on 16 vCPUs (AMD EPYC)."]}}